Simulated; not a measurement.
{"step": "Mo(cyclo[CCHCHCHCHCH])(C6H6)* → Mo(C6H6)* + cyclo[CCHCHCHCHCH]*", "abbreviations": {"C6H6": "benzene, C6H6"}, "face": "Mo(321)", "about": "Part of a network of reactions for the thermal atomic layer deposition of Mo on itself. The slab was cut from the crystal at rev-vdW-DF2's lattice (a = 3.149 Å), and is 8.2 Å thick, with its lowest 45% of atoms held. It has narrow (110) terraces, between close-packed steps. In rev-vdW-DF2's tests of this slab with Cl, CO and an adatom, a finer k-mesh than the energies' moved an energy of adsorption by up to 0.02 eV (0.9%), a wider cell (where the site was the same) by 0.010 eV (0.5%), and more held layers by 0.007 eV (0.4%), where the percentages are of those energies' mean size.", "method": "Plane-wave PAW DFT in our DFT code. rev-vdW-DF2 made the structures and vibrations, from starts that learned potentials proposed, and r²SCAN+rVV10, optB88-vdW and RPBE are single points on those structures. optB88-vdW is close kin to rev-vdW-DF2, so their agreement shows little, and RPBE has no dispersion, so it binds large fragments too weakly. A star marks what is adsorbed. Each fragment is alone in its cell on a clean face, where a film that grows is crowded and rough. Energies are electronic, with no zero-point energy unless they say so. The slab is Mo99, with its lowest 45 atoms held, in a cell of 1.67 nm² by 25 Å, with a dipole correction. Its k-mesh is 2×2 shifted for structures and 2×2 shifted for energies, which are extrapolated from a Gaussian smearing of 0.2 eV. Each energy had a search for lower electronic states. rev-vdW-DF2's also tested for a magnet, and the other methods have spin only where it found one. Wavenumbers are with the slab held still, so by the reduced mass the stretch of a bond to one of its atoms is too low, by up to about half where that atom is much the lighter. Reactants and products are each at their lowest found, and apart, from runs that aren't among those timed here. Atoms count as bonded within 1.22 times the sum of their covalent radii plus 0.1 Å, and hollows of different stacking aren't told apart.", "search": "The learned potential PET-MAD began 32 scans, and refined the lowest, which it also tried at 24 other places. Another learned potential climbed from 32 copies of the lowest tops. A second search began from a low pose of Mo(cyclo[CCHCHCHCHCH])(C6H6)* that DFT had relaxed. DFT tried 4 of the lowest paths, and a lower one may exist. Moves between sites and conformers are taken to be faster than the step. One calculator jumped between all these structures, which is the likely cause of any warning on its trajectory's energy.", "known_errors": ["Against 15 barriers of small molecules on Ru, Rh, Ir and NiAl, derived from measurements (three are those of functionals that match molecular beams, one of them RPBE), the mean absolute error was 0.41 eV (46% of the mean size) in rev-vdW-DF2, 0.50 (55%) in r²SCAN+rVV10, 0.35 (39%) in optB88-vdW and 0.16 (18%) in RPBE. On average rev-vdW-DF2 put the 7 from the gas 0.56 eV (77%) too low, the 5 splittings on the surface 0.29 eV (31%) too low and the 3 recombinations 0.28 eV (22%) too high. In rev-vdW-DF2, 29 differences between them of over 0.2 eV (0.87 on average) were 58% off, and 86% had the right sign. So rev-vdW-DF2 missed our pass mark (0.2 eV and 25%, with differences under 50% off and 85% right in sign). RPBE met it. Trends between faces are barely tested. No measured case had a halogen, a precursor or a large ligand, or was on Mo or a silicide.", "In all 26 whole reactions that were checked against tabulated enthalpies (of metal halides, carbonyls and RuO₄), all four methods put the way from the gaseous precursor to the film too far uphill, by a mean 1.6 to 1.9 eV a molecule (47% to 57% of the mean size). Their spread doesn't show this error, and how it's shared among the steps is unknown.", "A random 162 steps were searched again on PET-MAD alone, about three times as hard and from another seed. In rev-vdW-DF2 its top was over 0.1 eV lower (about 14% of a typical barrier) in 24, and that much higher in 11. Only 10 of the lower ones were converged saddles that lead to the products, and those were at most 0.5 eV lower.", "As a test of the program alone, VASP made r²SCAN+rVV10 single points on the same structures for 1099 steps of smaller fragments without spin. Its barriers differed from our DFT code's by a mean 0.004 eV (0.6% of their mean size), and by at most 0.03."], "outcome": "The top is a saddle that was converged on DFT's forces, with a negative curvature along its mode. DFT relaxations from its two sides gave the structures before and after it. Those could stop at 0.05 eV/Å, so either may be a shelf and no true minimum.", "top_above_the_reactants_eV": {"rev-vdW-DF2": 0.92, "r²SCAN+rVV10": 0.97, "optB88-vdW": 0.92, "RPBE": 0.87, "range": "0.10 eV, 11% of their mean size (0.05 eV without RPBE)"}, "reaction_energy_eV": {"rev-vdW-DF2": 0.06, "r²SCAN+rVV10": 0.03, "optB88-vdW": 0.21, "RPBE": 0.38, "range": "0.35 eV, 206% of their mean size (0.18 eV without RPBE)", "signs": "too near zero to tell"}, "rates": {"about": "By transition-state theory, at kT/h over the highest in free energy of the top and the two sides, with no tunnelling, diffusion or count of equivalent paths. Where two fragments meet, a constant is per site, and is to be multiplied by both coverages. The adsorbate's atoms vibrate harmonically on a rigid slab, with imaginary modes and those under 50 cm⁻¹ raised to that, which understates the entropy of what is loosely bound.", "°C": [200, 300, 400], "forward": {"rev-vdW-DF2_zero_point_change_to_the_top_eV": -0.02, "rev-vdW-DF2_prefactor_over_the_top_at_300_°C_per_s": "1.3e+13", "log10_rate_constant_per_s": {"rev-vdW-DF2": [3.6, 5.3, 6.5], "r²SCAN+rVV10": [3.0, 4.8, 6.1], "optB88-vdW": [3.5, 5.2, 6.4], "RPBE": [4.0, 5.6, 6.8], "range": [1.0, 0.8, 0.7], "range_without_RPBE": [0.6, 0.5, 0.4]}}, "backward": {"rev-vdW-DF2_zero_point_change_to_the_top_eV": 0.08, "rev-vdW-DF2_prefactor_over_the_top_at_300_°C_per_s": "2.2e+13", "log10_rate_constant_per_s": {"rev-vdW-DF2": [3.3, 5.1, 6.3], "r²SCAN+rVV10": [2.4, 4.3, 5.7], "optB88-vdW": [4.9, 6.4, 7.4], "RPBE": [7.2, 8.3, 9.1], "range": [4.8, 4.0, 3.4], "range_without_RPBE": [2.5, 2.1, 1.7]}}}, "in_rev-vdW-DF2": {"apart": {"Mo(cyclo[CCHCHCHCHCH])(C6H6)*": "Mo to 6 Mo; C to 1 Mo (×7); C to 2 Mo (×4)", "Mo(C6H6)*": "Mo to 6 Mo; C to 1 Mo (×2); C to 2 Mo (×4)", "cyclo[CCHCHCHCHCH]*": "C to 3 Mo; C to 1 Mo (×3); C to 2 Mo (×2); H to 1 Mo"}, "along_the_path": {"before": {"eV_against_the_top_on_the_structures_mesh": -0.35, "parting_Mo1–C14_Å": 2.29, "bonded": "Mo to 6 Mo; C to 1 Mo (×5); H to 1 Mo; C to 2 Mo (×2)"}, "top": {"eV_against_the_top_on_the_structures_mesh": 0.0, "parting_Mo1–C14_Å": 3.04, "bonded": "Mo to 6 Mo; C to 1 Mo (×5); H to 1 Mo; C to 3 Mo; C to 2 Mo"}, "after": {"eV_against_the_top_on_the_structures_mesh": -0.03, "parting_Mo1–C14_Å": 3.39, "bonded": "Mo to 6 Mo; C to 1 Mo (×5); C to 3 Mo; C to 2 Mo"}}, "at_the_top": {"bonds_to_the_slab_Å": {"Mo1–Mo(s)": [2.66, 2.74, 2.78, 2.97, 3.13, 3.15], "C6–Mo(s)": [2.44], "H7–Mo(s)": [2.16], "C14–Mo(s)": [2.13, 2.41, 2.68], "C15–Mo(s)": [2.22], "C17–Mo(s)": [2.5], "C19–Mo(s)": [2.44, 2.48], "C21–Mo(s)": [2.25], "C23–Mo(s)": [2.28]}, "own_bonds_Å": {"Mo1–C2": 2.37, "Mo1–C4": 2.32, "C2–C4": 1.43, "Mo1–C6": 2.26, "C4–C6": 1.45, "Mo1–C8": 2.31, "C6–C8": 1.43, "Mo1–C10": 2.35, "C8–C10": 1.42, "Mo1–C12": 2.38, "C2–C12": 1.42, "C10–C12": 1.42, "C14–C15": 1.46, "C15–C17": 1.43, "C17–C19": 1.48, "C19–C21": 1.45, "C14–C23": 1.49, "C21–C23": 1.43}, "bader_charge_e": -1.33, "bader_charges_e": {"Mo1": 0.54, "C2": -0.1, "C4": -0.18, "C6": -0.25, "C8": -0.11, "C10": -0.11, "C12": -0.1, "C14": -0.45, "C15": -0.18, "C17": -0.17, "C19": -0.26, "C21": -0.16, "C23": -0.23}, "work_function_eV": {"clean": 4.46, "with_it": 3.84}, "d_band_centre_of_the_bonded_atoms_when_clean_eV": -0.19, "largest_move_of_a_slab_atom_Å": 0.12, "wavenumbers_cm-1": "91i 50 71 88 112 117 135 145 174 238 266 301 318 321 341 392 396 411 488 545 571 573 575 582 596 666 704 736 749 779 784 809 813 842 871 886 896 910 919 935 959 964 975 1013 1050 1070 1076 1114 1126 1137 1239 1278 1279 1302 1324 1353 1369 1382 1393 1443 1453 2586 2878 2915 2999 3032 3041 3063 3081 3087 3097 3115", "structure_Å": "Mo1 0.00 0.00 0.97; C2 1.11 -0.22 3.05; H3 2.16 -0.01 3.29; C4 0.74 -1.51 2.57; H5 1.46 -2.33 2.56; C6 -0.65 -1.77 2.23; H7 -1.00 -2.83 2.09; C8 -1.63 -0.74 2.42; H9 -2.67 -0.94 2.16; C10 -1.23 0.53 2.91; H11 -1.98 1.32 2.99; C12 0.13 0.79 3.22; H13 0.43 1.78 3.55; C14 0.78 2.93 1.12; C15 2.20 3.00 1.47; H16 2.79 2.09 1.57; C17 2.75 4.29 1.72; H18 3.78 4.38 2.09; C19 1.81 5.41 1.95; H20 2.23 6.32 2.43; C21 0.44 5.11 2.31; H22 -0.15 5.82 2.90; C23 -0.12 3.88 1.82; H24 -1.09 3.52 2.22; Mo(s) -0.53 -0.73 -1.53; Mo(s) 1.87 0.65 -1.45; Mo(s) -2.52 0.89 -0.69; Mo(s) -0.15 2.24 -0.67; Mo(s) -0.33 -2.80 0.04; Mo(s) 2.12 -1.47 0.06; Mo(s) 2.24 3.67 -0.64; Mo(s) 0.18 5.33 0.09; Mo(s) 2.62 6.65 0.02"}}, "notes": ["Whatever has over nine atoms other than H is in a wider cell than the rest. Each energy is taken against its own cell's clean slab."], "doubts": ["Some of these results are doubtful; see the notes after them."], "notes_on_the_results": {"doubts": ["Mo(cyclo[CCHCHCHCHCH])(C6H6)* has a ring that lies on the slab, and holds its Mo by only one carbon, so it's well on the way to splitting.", "Mo(C6H6)* has a ring that lies on the slab, and holds its Mo by only one carbon, so it's well on the way to splitting."]}, "run_times": ["a search for a fragment's poses with the learned potential PET-MAD (123 atoms): 2,745 s on 16 vCPUs (Intel Xeon).", "a search for a step's saddles with the learned potential PET-MAD, 2 runs (123 atoms): 1,894 to 2,645 s each on 16 vCPUs (AMD EPYC, Intel Xeon).", "rev-vdW-DF2 search for a saddle and its ends in our DFT code, with the learned potential PET-MAD choosing the steps, 3 runs (123 atoms): 1,092 to 3,825 s each on 16 vCPUs (AMD EPYC, Intel Xeon).", "rev-vdW-DF2 relaxation of a slab in our DFT code (99 atoms): 82 s on 16 vCPUs (AMD EPYC).", "rev-vdW-DF2 single point on a slab in our DFT code, with a search for lower electronic states, 3 runs (99 to 123 atoms): 57 to 904 s each on 16 vCPUs (AMD EPYC, Intel Xeon).", "r²SCAN+rVV10 single point on a slab in our DFT code, with a search for lower electronic states, 2 runs (99 to 123 atoms): 197 to 241 s each on 16 vCPUs (AMD EPYC).", "optB88-vdW single point on a slab in our DFT code, with a search for lower electronic states, 2 runs (99 to 123 atoms): 90 to 266 s each on 16 vCPUs (AMD EPYC, Intel Xeon).", "RPBE single point on a slab in our DFT code, with a search for lower electronic states, 2 runs (99 to 123 atoms): 51 to 54 s each on 16 vCPUs (AMD EPYC).", "searches for saddles and their ends with a learned potential, and not DFT (123 atoms): 24 s on one shared H100.", "rev-vdW-DF2 force constants of an adsorbate by finite differences in our DFT code, 4 runs (123 atoms): 1,221 to 3,010 s each on 16 vCPUs (AMD EPYC, Intel Xeon)."]}